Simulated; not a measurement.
{"formula": "Ca4LaO(BO3)3", "space_group": "Cm", "property": "point defect", "of": {"defect": "Ca on La's site"}, "method": {"name": "HSE06 supercell at one k-point, with the atoms held where r²SCAN left them after a search in PBEsol, and corrected for its size", "program": "VASP 6.6.1, with our DFT code for the band gap and the permittivities, and pydefect 0.10.1 for the correction", "known_error": "This sort of defect wasn't checked systematically, but donors' levels deeper than 0.1 eV were 0.3 eV from measured ones on average, and anion vacancies' 0.5 eV; it binds localised holes less deeply than our study in r²SCAN, by up to 2 eV in the widest gaps."}, "notes": ["Charges from +1 to −1 were calculated, in a supercell of 72 atoms whose images lie 9.8 Å apart. There, at one mean-value k-point, away from Γ, VASP relaxed ten defect structures with PBEsol, and then, with r²SCAN, the best at each charge that the defect held. A relaxation stops, often at its first step in the second functional, once it is predicted to gain under 4 meV more in the first or 8 meV in the second, and that gain is counted. One that runs out of steps may have up to 50 meV left. The size correction (after Kumagai and Oba) uses a static permittivity of 8.8 to 14.7 by axis.", "Only the nearest neighbours are listed, so longer bonds may be left out.", "The remaining notes are on the crystal's structure and ground state.", "The gap in r²SCAN is typically 20 to 30% too narrow, by our tests."], "caution": "Some of these results are doubtful; see the notes after them.", "values": {"host_band_gap_eV": 6.06, "stable_charges": [0, -1], "further_charges_may_be_stable": true, "transition_levels": [{"charges": "0/-1", "above_valence_band_eV": null, "below_conduction_band_eV": null}]}, "structure": {"cell": {"a": 8.147, "b": 16.047, "c": 3.628, "beta": 101.4}, "sites": [["Ca", "4b", 0, 0.1144, 0], ["Ca", "4b", 0.1287, 0.3186, 0.3381], ["La", "2a", 0.3532, 0, 0.6652], ["B", "2a", 0.7412, 0, 0.3764], ["B", "4b", 0.3128, 0.1958, 0.7578], ["O", "2a", 0.1734, 0, 0.0818], ["O", "2a", 0.5683, 0, 0.279], ["O", "4b", 0.1601, 0.1687, 0.5588], ["O", "4b", 0.322, 0.2707, 0.9453], ["O", "4b", 0.326, 0.4252, 0.4247], ["O", "4b", 0.4554, 0.1485, 0.7631]], "relaxed_in": "r²SCAN", "starting_structure": "a measured one from the Crystallography Open Database"}, "ground_state": {"method": "r²SCAN", "program": "our DFT code", "energy_above_hull_meV_per_atom": 1, "magnetic_order": "none"}, "notes_on_the_results": {"notes": ["VASP then ran HSE06 on two of the defect's structures and on the perfect cell, with the atoms held. Those are the states that were stable in r²SCAN or might become so, and the hybrid hasn't tested any other charge. The valence-band top is the perfect cell's highest level, moved by r²SCAN's step from its k-point to the true top, and the gap of 6.1 eV is HSE06's by our DFT code.", "As the Fermi level rises through the gap, the defect's charge goes from 0 to −1. (0/−1) isn't settled: at a charge of 0, the study in r²SCAN, with self-interaction taken out, traps its hole, and the hybrid binds it less than that study does, and by under 0.6 eV if at all, on a structure from that study. It isn't known whether the defect can turn positive.", "Counting from the valence-band top, the study from r²SCAN's energies, in the same gap, has (0/−1) at 1.35 eV. That study's energy at a charge of 0 isn't plain r²SCAN's, whose self-interaction tends to spread a carrier. The trapped hole's energy is taken from its orbital, as calculated in the same structure without that carrier.", "At a charge of −1, it has 6 O at 2.31 to 2.45 Å, where La had 6 O at 2.30 to 2.55 Å.", "With self-interaction taken out, the study in r²SCAN traps a hole 1.35 eV from the valence-band top, at a charge of 0. Methods can differ by half an eV or more on such a carrier, even on one structure.", "Much of the conduction-band bottom lies on La, whose 4f levels r²SCAN misplaces, so the defect's levels are less sure than usual.", "These further numbers aren't settled. A state at a charge of 0 isn't counted, since a carrier is bound less than in r²SCAN with its self-interaction taken out. If it is counted, then by HSE06's own states, at 0 and −1, (0/−1) lies 0.50 eV above the valence-band top.", "No starting structure put a second hole into the first one's distortion, so a state with two may lie lower than any here, which would deepen its level or add one.", "HSE06 often makes so wide a gap too narrow, by a few tenths of an eV or, in the widest, by over 2 eV, so levels may lie further from one edge or both than is given, and one just inside the true gap may be missed."]}, "run_times": {"this_property": ["Our DFT code, r²SCAN single point (18 atoms, 48 k-points): 15 s on 4 vCPUs (AMD EPYC).", "Our DFT code, HSE06 single point (18 atoms, 24 k-points): 41 s on 16 vCPUs (AMD EPYC).", "Our DFT code, r²SCAN single point with band energies (18 atoms, 81 k-points, bands at 4 k-points): 18 s on 4 vCPUs (AMD EPYC).", "Our DFT code, r²SCAN DFPT Γ-point phonons, permittivity and Born charges with their ground state (18 atoms, 48 k-points, further k-points of its own for the field's response): 48 s on 16 vCPUs (AMD EPYC).", "pydefect, finite-size charge corrections, 20 runs: 2 to 6 s each on 4 vCPUs, summing to 66 s.", "Its runs, timed or not, include those on the perfect crystal, and the semilocal search for the defect's structures."]}}